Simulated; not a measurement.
{"property": "adsorption energy beyond DFT", "adsorbate": "SiH4", "adsorbate_name": "silane", "adsorbate_formula": "H4Si", "surface": "bare NiSi(010), in the setting Pnma, whose b is the shortest axis", "series": ["Adsorption of the hydrides of Si, P, S and Cl on bare NiSi(010), in the setting Pnma, whose b is the shortest axis, changing the element", "Adsorption of the chlorosilanes on bare NiSi(010), in the setting Pnma, whose b is the shortest axis, changing the number of Cl", "Adsorption of the methylsilanes on bare NiSi(010), in the setting Pnma, whose b is the shortest axis, changing the number of methyl groups", "Adsorption of the dimethylaminosilanes on bare NiSi(010), in the setting Pnma, whose b is the shortest axis, changing the number of amino groups", "Adsorption of SiHx on bare NiSi(010), in the setting Pnma, whose b is the shortest axis, changing the number of H", "Adsorption of the compounds SiX4 on bare NiSi(010), in the setting Pnma, whose b is the shortest axis, changing the ligands", "Adsorption of the compounds MH4 on bare NiSi(010), in the setting Pnma, whose b is the shortest axis, changing the central atom M", "Adsorption of SiH4 on bare silicides and aluminides, changing the compound"], "definition": "The energy of the slab with one adsorbate, less those of the relaxed clean slab and the free adsorbate, so that a negative one means binding. It has no zero-point, thermal or spin–orbit term.", "slab": "The slab was cut from the bulk crystal, with 5 atomic layers. The lowest 2 are held at the bulk's places. Its cell has 40 Ni and 40 Si, and one adsorbate on one side, which is 0.89 per nm².", "structures": "A value beyond DFT is from single points on r²SCAN+rVV10's lattice and structures, and not at its own minimum. The structure with the adsorbate is the lowest found in which it stays whole, from poses that learned potentials proposed. Its Si is bonded to 2 Ni of the surface; 2 of its H are each bonded to 1 Ni of the surface.", "methods": {"RPA": "Exact exchange and the RPA's correlation on PBEsol's orbitals, with PAW, cutoffs of 570 eV for the orbitals and 200 eV for the response, and the DFT code's own corrections for that cutoff and for the mesh. It takes the whole slab, without spin, in a cell 22 Å high, with a shifted 2×2 mesh, and the free adsorbate in a box. The slab has Fermi–Dirac smearing of 0.1 eV.", "the functionals": "Plane-wave PAW DFT, with a dipole correction and Gaussian smearing of 0.2 eV, extrapolated to none. r²SCAN+rVV10 relaxed the slabs at a cutoff of 570 eV with a shifted 2×2 mesh, and their energies are single points with a shifted 3×3 mesh. rev-vdW-DF2, vdW-DF2 and RPBE each relaxed the lowest structure and its references again, with no search of its own (so a looser form may be lower in it) and with the slab scaled to its own lattice, at 510 eV (570 for vdW-DF2). The free adsorbate is in a box, at Γ with 0.01 eV of smearing. The DFT code's cutoffs are the middle of a smooth edge, and its single points have its search for lower electronic states. The slab's runs have no spin."}, "known_errors": {"beyond DFT": "This sort of face and adsorbate is unchecked against measurements. In tests of convergence alone, a finer mesh or a higher response cutoff moved the RPA by 0.01 eV (1%) on average.", "the functionals": "This sort of face wasn't checked against measurements. On others r²SCAN+rVV10 mostly bound small adsorbates too strongly, with mean errors of 23% for atoms, radicals and CO on bare metals, 31% for other molecules there and 41% on bare conducting compounds. Against the RPA on its own structures, on Cu, Ru, Mo and TiN, r²SCAN+rVV10 bound molecules more strongly by 0.42 eV on average (44%, in 38 cases), and atoms and radicals by 0.45 eV (12%, in 17). rev-vdW-DF2 did so by 21% and 13%. In 70 random cases, two searches that were at least as thorough as this one differed by over 0.05 eV in five (by up to 1.2 eV, or about 50%), and in a sixth only one of them found a minimum with the molecule whole. So a lower structure is missed in a few per cent or more. In 25 cases, 1.3 to 2 times the area moved the energy by 0.02 eV on average (1%), and 0.19 at most. On ten metallic faces two more held layers moved CO's and O's energies by 0.06 eV on average (2%), and by 0.13 at most."}, "notes": ["This five-layer slab takes a (1×2) distortion of up to 0.5 Å, which is calculated and not a measured one, and an adsorbate can change it.", "The energies here count from a higher, metastable form.", "In r²SCAN+rVV10 the search also met a lower product of a reaction, so the whole adsorbate is at best metastable."], "adsorption_energy_eV": {"RPA": -0.46, "r²SCAN+rVV10": -0.95, "rev-vdW-DF2": -0.8, "vdW-DF2": 0.09, "RPBE": -0.2}, "agreement": "The methods disagree on the sign, which isn't negative in vdW-DF2.", "structure": {"about": "In Å, from the slab's nearest atom, with z along the outward normal.", "cell_ang": [[10.179, 0.0, 0.0], [0.0, 11.095, 0.0], [0.0, 0.0, 24.0]], "adsorbate": ["Si 1.09 -0.61 1.96", "H 1.51 0.36 3.00", "H 2.57 -1.23 1.56", "H -0.35 0.15 1.53", "H 0.55 -1.83 2.62"], "nearest_atoms_of_the_slab": ["Ni 0.00 0.00 0.00", "Ni 2.48 -0.74 0.06", "Si 4.17 -2.23 -0.20", "Si -0.78 2.59 -0.16", "Ni -2.61 -0.85 -0.19", "Si -0.94 -2.31 -0.19", "Si 1.81 1.53 -0.21", "Ni 5.06 -0.11 -0.27", "Si 1.02 -1.60 -1.57", "Si -1.56 0.16 -1.81", "Si -3.35 1.38 -0.17", "Ni 2.59 -3.29 -1.55", "Si 3.42 0.18 -1.80", "Ni 0.11 1.62 -2.00"]}, "run_times": ["the RPA on PBEsol's orbitals, in the DFT code, 2 runs (80 to 85 atoms): 190 to 197 s each on one H200.", "the RPA on PBEsol's orbitals, for the free adsorbate, in the DFT code (5 atoms): 13 s on one H200."]}